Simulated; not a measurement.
{"formula": "Ba2LaSbO6", "space_group": "C2/m", "property": "relaxed structure and formation energy", "method": {"name": "r²SCAN", "program": "dft", "known_error": "On oxides and halides in our tests, it missed measured formation enthalpies by 0.07 eV per atom and volumes by 1% on average. Its competing phases and elements may have used any of our builds. Put on one zero, their energies agreed within 0.13 meV per atom in nine of ten, but about one magnetic run in fifty ended in another state."}, "notes": ["The values with spin–orbit coupling rest on a further run, with no atom moved. All the others leave it out.", "The hull is built from a list of measured and predicted phases of these elements, in the same method. Most of those were relaxed by a learned potential and then loosely by DFT, which in a few left the potential's cell as it was.", "A label such as O1 counts that element's sites, in the structure's order.", "The formation energy is relative to bcc Ba, double hcp La, rhombohedral Sb and O₂ molecules.", "The gap in r²SCAN is typically 20 to 30% too narrow, by our tests."], "structure": {"cell": {"a": 10.554, "b": 6.095, "c": 6.152, "beta": 125.24}, "sites": [["Ba", "4i", 0.2481, 0, 0.7441], ["La", "2a", 0, 0, 0], ["Sb", "2d", 0, 0.5, 0.5], ["O", "4i", 0.2721, 0, 0.2139], ["O", "8j", 0.0312, 0.2689, 0.3045]], "relaxed_in": "r²SCAN", "before_relaxation": {"source": "a guess, made by putting other elements into a known structure and scaling its cell", "space_group": "P2_1/c", "cell": {"a": 6.115, "b": 6.244, "c": 10.564, "beta": 124.5}, "sites": [["Ba", "4e", 0.2674, 0.0429, 0.7507], ["La", "2a", 0, 0, 0], ["Sb", "2d", 0.5, 0, 0.5], ["O", "4e", 0.1715, 0.0392, 0.2742], ["O", "4e", 0.2864, 0.6975, 0.0509], ["O", "4e", 0.3718, 0.2343, 0.0614]]}}, "values": {"formation_energy_eV_per_atom": -2.863, "energy_above_hull_meV_per_atom": 0, "cohesive_energy_eV_per_atom": 5.62, "band_gap_eV": 4.79, "gap_is_direct": false, "least_direct_gap_eV": 4.82, "density_g_per_cm3": 6.49, "volume_Å3_per_atom": 16.16, "magnetic_order": "none", "formation_energy_with_spin_orbit_eV_per_atom": -2.859, "band_gap_with_spin_orbit_eV": 4.8, "least_direct_gap_with_spin_orbit_eV": 4.83, "dimensions_of_bonding": 3, "is_polar": false, "nearest_neighbours_Å": {"Sb–O": 2.0, "La–O": 2.36, "Ba–O": 2.75}, "neighbours": {"Ba": "11 O at 2.75 to 3.30 Å [1 more O at 3.41 Å]", "La": "6 O (4 at 2.36 and 2 at 2.37 Å) [LaO₆ octahedron]", "Sb": "6 O at 2.00 Å [SbO₆ octahedron]", "O1": "1 Sb at 2.00 Å, 1 La at 2.37 Å and 3 Ba (1 at 2.75 and 2 at 3.08 Å)", "O2": "1 Sb at 2.00 Å, 1 La at 2.36 Å and 4 Ba (2 at 2.85 to 2.88 and 2 at 3.23 to 3.30 Å)"}, "shortest_distances_of_other_pairs_Å": {"Ba–Sb": 3.72, "Ba–La": 3.74}, "lowest_mixture_of_other_formulas": [{"formula": "Ba5Sb2O10", "space_group": "Cmc2_1", "share_of_atoms": 0.68, "formation_energy_eV_per_atom": -2.533, "structure_is_by_analogy": true}, {"formula": "La3SbO7", "space_group": "Cmcm", "share_of_atoms": 0.22, "formation_energy_eV_per_atom": -3.158, "structure_is_from": "the Materials Project"}, {"formula": "La2O3", "space_group": "P-3m1", "share_of_atoms": 0.1, "formation_energy_eV_per_atom": -3.683, "structure_is_from": "the Materials Project"}], "energy_above_that_mixture_meV_per_atom": -78}, "notes_on_the_results": {"notes": ["DFT reaches this structure both by itself and after a learned potential has taken the relaxation's first steps. No distortion of lower symmetry was looked for, except any that an order of spins or orbitals brings, so the crystal may be unstable against one.", "The crystal's relaxation began in space group P2_1/c with 20 atoms in the primitive cell, and ended within 0.03 Å of the higher symmetry of space group C2/m.", "Through its 11 O, Ba shares faces with 4 Ba, 3 La and 3 Sb, edges with 2 Ba, 1 La and 1 Sb, and corners with 10 Ba. Through its 6 O, La shares faces with 6 Ba, edges with 2 Ba, and corners with 6 Sb. Through its 6 O, Sb shares faces with 6 Ba, edges with 2 Ba, and corners with 6 La.", "Another structure of this formula, one from the Materials Project in space group R-3, is level with the crystal, and has nearly the same volume.", "No moments survive from a start with parallel spins.", "The band gap is indirect, from the zone-boundary point k = (0.5, 0.5, −0.5) to the zone-boundary point k = (1, 0, 0). The least direct gap lies at the zone-boundary point k = (1, 0, 0). Here k is in the reciprocal axes of the conventional cell."]}, "run_times": {"relaxation_and_ground_state": ["The learned potential PET-MAD, first guess at the structure, which DFT may not use (20 atoms): 13 s on 4 vCPUs (AMD EPYC).", "r²SCAN single point, 5 runs: from 7 s (10 atoms, 48 k-points) to 32 s (20 atoms, 36 k-points, spin-polarised) on 4 vCPUs, summing to 92 s.", "r²SCAN relaxation, 3 runs (20 atoms): from 6 s (24 k-points, 5 steps) to 10 s (36 k-points, 6 steps) on 16 vCPUs (Intel Xeon), summing to 25 s.", "r²SCAN relaxation (10 atoms, 60 k-points, 2 steps): 11 s on 4 vCPUs (Intel Xeon).", "r²SCAN single point with band energies (10 atoms, 60 k-points, bands at 134 k-points): 12 s on 16 vCPUs (Intel Xeon).", "r²SCAN single point with band energies (10 atoms, 60 k-points, bands at 40 k-points): 14 s on 4 vCPUs (Intel Xeon).", "r²SCAN+SOC single point with band energies (10 atoms, 48 k-points, bands at 9 k-points): 4 s on 16 vCPUs (AMD EPYC).", "Together these used 20 vCPU-minutes."]}}